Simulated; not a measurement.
{"formula": "CsRbRhF6", "space_group": "P3m1", "property": "refractive index and optical absorption", "method": {"name": "r²SCAN by independent particles, moved to HSE06's gap, without excitons, local fields, phonons or spin–orbit coupling", "program": "dft", "known_error": "We have no test on magnets, and in our tests on 54 other crystals with direct gaps over 1.2 eV, it missed the refractive index measured below the gap by 3% on average."}, "notes": ["The onsets share the error of HSE06's gap. In our one test on a magnet of a 4d or 5d metal HSE06's gap was about 2 eV wider than the measured one, and in 44 magnetic insulators of 3d metals it missed by 0.7 eV on average.", "The remaining notes are on the crystal's structure and ground state.", "r²SCAN can choose the wrong magnetic order, or give one to a crystal that really has none."], "caution": "Some of these results are doubtful; see the notes after them.", "structure": {"cell": {"a": 6.077, "c": 4.911}, "sites": [["Cs", "1a", 0, 0, 0], ["Rb", "1b", "1/3", "2/3", 0.4211], ["Rh", "1c", "2/3", "1/3", 0.703], ["F", "3d", 0.5138, 0.4862, 0.9189], ["F", "3d", 0.8177, 0.1823, 0.4834]], "relaxed_in": "r²SCAN", "starting_structure": "a calculated one from the Alexandria database"}, "values": {"refractive_index_at_long_wavelengths": 1.62, "electronic_permittivity": 2.62, "refractive_index_at_589_nm": 1.66, "refractive_index_at_589_nm_by_polarisation": {"across c": 1.68, "along c": 1.63}, "birefringence_at_long_wavelengths": 0.028, "birefringence_at_589_nm": 0.049, "abbe_number": null, "onset_of_direct_absorption_at_1_per_μm_eV": 2.4, "onset_above_band_gap_eV": 0.05, "onset_of_direct_absorption_at_10_per_μm_eV": 4.99, "direct_absorption_at_589_nm_per_μm": 0, "efficiency_of_an_ideal_solar_cell_0.5_μm_thick_by_direct_absorption_percent": 3.9}, "ground_state": {"method": "r²SCAN", "program": "dft", "energy_above_hull_meV_per_atom": 7, "magnetic_order": "antiferromagnetic"}, "notes_on_the_results": {"notes": ["Every transition is moved up by 1.84 eV, which makes the least direct gap 2.40 eV, as in HSE06. The band gap in HSE06 is 2.36 eV, and without phonons nothing is absorbed between the two.", "The transition across r²SCAN's least direct gap is forbidden or nearly so: its Kane energy 2|p|²/m is under 0.01 eV. No transition at that point up to 3.0 eV higher has a mean Kane energy of 1 eV.", "Some polarisation reaches 1 per μm at 2.40 eV, and each has done so by 3.44 eV. But they don't all reach it at once until 4.79 eV. By axis, it is first reached at 2.40 eV across c and 3.44 eV along c.", "Up to 9 eV, the mean ε₂, smoothed by 0.1 eV, has 5 peaks, of which the lowest in energy and the most prominent are 0.18 at 3.5 eV, 2.6 at 5.2 eV, 3.8 at 7.8 eV and 7.9 at 8.8 eV.", "The mean index doesn't rise from 656 nm to 486, where it is 1.65 and 1.55, so it has no Abbe number.", "Sunlight (AM1.5G) offers 8.1 mA/cm² above the band gap of 2.36 eV, of which a film 500 nm thick on a mirror, with no reflection at its front, absorbs 2.1. With only the radiative loss of a perfect absorber with that gap, a film's efficiency would be 3.9%. That is as uncertain as the absorption near the edge.", "The shift exceeds the gap that it corrects, so the strength of the absorption near the edge is uncertain. Where that absorption is strong, the index is uncertain too, even at long wavelengths. In a magnet one shift for all transitions is crude, and those within an ion's own shell, which colour many such crystals, are missing.", "The remaining notes are on the crystal's structure and ground state.", "Without a U, the gap in r²SCAN of a compound with moments on an open d shell can be several times too narrow.", "The ground state leaves out spin–orbit coupling, which is strong on Rh, and can change or remove the moments, and with them the order and any gap."]}, "run_times": {"this_property": ["HSE06 single point with band energies (18 atoms, 36 k-points, bands at 4 k-points, spin-polarised): 2.3 min on 16 vCPUs (Intel Xeon).", "r²SCAN single point with independent-particle optics (18 atoms, 144 k-points, 150 bands, k·p interpolation between the k-points, spin-polarised): 43 s on 16 vCPUs (Intel Xeon).", "r²SCAN single point with independent-particle optics (18 atoms, 144 k-points, 1 k-point for the optics, 35 empty bands, spin-polarised): 28 s on 16 vCPUs (Intel Xeon).", "Together these used 55 vCPU-minutes."]}}